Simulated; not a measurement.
{"title": "A matched pair for the selective deposition of HfO₂: Hf(NMe₂)₄, with Si(nPr)(OMe)₃ as the inhibitor, on TaN(100) and on HfO₂", "precursor": "Hf(NMe₂)₄ [tetrakis(dimethylamido)hafnium]", "inhibitor": "Si(nPr)(OMe)₃ [trimethoxy(propyl)silane]", "co-reactant": "H₂O [water]", "series": ["Selective deposition: Hf(NMe₂)₄ [tetrakis(dimethylamido)hafnium], after Si(nPr)(OMe)₃ [trimethoxy(propyl)silane], on two surfaces. The first is each member in turn, and the second is amorphous HfO₂ with 6.7 OH per nm²", "Selective deposition: Hf(NMe₂)₄ [tetrakis(dimethylamido)hafnium], after each inhibitor, on two surfaces. The first is bare cubic TaN(100), distorted, and the second is amorphous HfO₂ with 6.7 OH per nm²"], "method": "Plane-wave PAW DFT, on periodic slabs. Learned potentials quenched any glass and proposed the poses and paths, and r²SCAN+rVV10 refined the lowest, so it gives the structures, bond lengths and charges. The other functionals' energies are single points on those structures, with hybrids only where the slab has a gap. A lower pose or path may exist, and only a few sorts of first reaction were searched. On a layer those were up to three sorts at what is left of the surface, and one attack on the inhibitor.", "known_errors": "Such calculations failed our test of whether they predict a measured selectivity. A kinetic rule, which we fixed beforehand, turned their energies into a call of growth on one surface, on the other, or with no selectivity. It was right for 22 of 50 published cases (44%), where always saying “no selectivity” is right for 25. Of the 25 selective cases it got 6 and had 3 backwards, and it called 9 of the other 25 selective. Where all the functionals agreed it was right for 19 of 38. On 24 further cases it got 11, as does that same guess. This tests the slabs, the energies and that rule together, and says nothing of any one energy's accuracy. The simpler comparisons of rates that are given here weren't tested themselves, and neither they nor the methods' agreement should be read as a forecast of whether or where a film grows. Each surface is one small, ideal patch, which is taken to stay as it is. A rate is that of the most reactive site that was found, however scarce, so a face with few such sites can seem as reactive as one with many. Steps, grain boundaries, dirt, later reactions, the precursor's decomposition in the gas and the growth of nuclei are left out, so a ratio of first steps' rates isn't a film's selectivity. This method's transition states missed our check against measurements: r²SCAN+rVV10 put 18 of 19, mostly of small molecules on silicon and metals, lower against the gas than experiments do, and was off by 0.38 eV on average (76% of their mean size, or 3.7 decades in a rate at 250 °C), and rev-vdW-DF2 by 0.30 eV (59%). A second check judged r²SCAN+rVV10's mean errors by pass marks that we fixed beforehand. Its measurements are mostly of small molecules, and its desorptions mostly of weakly bound ones, near 200 K. The 55 free-energy barriers to desorption from metals were 22% off, mostly too high, which passes, but is no better than guessing one value for all (rev-vdW-DF2 was 30% off, mostly too low, and misses). Without Au and Ag r²SCAN+rVV10's error is 32%, which would miss. The 31 on bare oxides and graphite were 18% off, which passes (rev-vdW-DF2 was 29% off, and misses). The 20 prefactors of desorption were 1.5 decades off, mostly too high, which only just passes, but is no better than guessing one value for all. The 16 free-energy barriers to a first reaction on metals were 26% off, mostly too low, which misses (rev-vdW-DF2 was 26% off, mostly too low, and misses). The 14 free-energy barriers to a layer's decomposition on metals were 51% off, mostly too high, which misses, and is no better than guessing one value for all (rev-vdW-DF2 was 50% off, and misses). The worst was four times too high, in a perfect layer that left its fragments no free site, and 3 more layers gave no value. The 10 chances that a precursor reacts at a collision were 4.2 decades off, too high in 8, which misses, and is no better than guessing one value for all (rev-vdW-DF2 was 4.0 decades off, too high in 8, and misses). About half of those references are our estimates from the dose that saturates a face, whereas the calculation is for its best site. The 12 chances that H₂ or CH₄ reacts at a collision with a metal were 1.6 decades off, too high in 12, which passes (rev-vdW-DF2 was 1.0 decades off, too high in 10, and passes). The 43 full layers' densities were 27% off, which misses. On metals the outcome was right for 42 of 43 molecules that react on heating, and 18 of 27 that leave whole, which misses. Another 5 of its slowest cases hadn't ended. No rate was checked for a precursor of Mo, Ru or Hf, on a native oxide, or for any precursor on a layer. The TaN(100) slab isn't in its lowest form. The values here count from the slab as it was prepared, unless they say otherwise. We didn't test whether a state has taken a lower form. Our TaN(100) has only three planes, which may be too few. ", "definitions": "Energies are electronic ones, in eV, with no zero-point term. A binding energy, a top and a reaction energy count from the surface and the molecule apart, and are negative where they lie lower. A reaction's top is its highest saddle, or what stands in for one, and its products may lie higher still. Its barrier is that top above the whole molecule's bound state, as it's given. No barrier was searched between that state and the gas or a path's start, so the desorption barrier is taken as the binding's size. A reaction's values are those of the site where its path was followed, and its product may lie lower at another. A table of the fastest reaction's rates takes each method's own fastest at each temperature. But on a layer each reaction's way in from the gas was followed too, and gives the top where it's the harder step. A layer's loss counts from the intact layer, with any co-reactant apart. It's that of one of the better-held molecules, so a weaker one may go sooner, and the last ones later. A method that has no value for it is given r²SCAN+rVV10's in the fates. Those and the uptakes are a freshly dosed layer's, before any co-reactant. A star marks what is bound to the surface, and ·H a molecule or ligand that has taken up a hydrogen.", "rates": {"about": "Rates are by transition-state theory, from each named method's energies on r²SCAN+rVV10's structures, with a value for each temperature. The spread is the range of the methods' logarithms. rev-vdW-DF2 and optB88-vdW are close kin, so their agreement shows little. Gases are ideal, with their translation, rigid rotation, symmetry number and spin. Calculated vibrations are r²SCAN+rVV10's harmonic ones, of the whole molecule and of the surface's light atoms that it engages. A small imaginary one counts as real, and any under 50 cm⁻¹ is raised to that. Estimated vibrations come from a rule of ours, which turns a gas's rigid motions into soft vibrations and is fitted to calculated ones, so their prefactors are only typical ones. On 919 calculated states, most of them outside that fit, it misses the free energy's thermal part by 12% on average (about 13-fold in a rate at 280 °C), and by far more with bulky ligands, so it's shifted to match a like calculated state where there is one. For a bulky precursor that is bonded or reacting on an insulator's layer, that shift instead comes from fits of ours to how tightly its structure is held, made on about 4,000 calculated states. With each face left out in turn, they miss those states' thermal part by 5% on average (about threefold in a rate at 250 °C). They're less sure in the most crowded states, and at a top that is no saddle. On a conductor's layer the same fits are used, and are less sure, since they were made on insulators. They're corrected there by half of their mean miss on the clean face, for that precursor or else for others. Every site is taken to cover 0.2 nm², to match the calculated one, to ignore its neighbours and to trap each molecule that strikes it while it's empty. Desorption follows from that by detailed balance. “At once” marks a constant over kT/h, about 10¹³ s⁻¹, where this theory fails and no spread is given. A reaction's rate is how fast an unreacted site is converted for good, if that were its only reaction. A product can fall back until its by-product leaves, or until a further step uses it up, which is assumed to take a second. Only the time that a site spends unreacted is counted, so a rate can exceed that step's. A layer's group that leaves as a molecule counts as lost only once it's in the gas. An H atom that splits off an arriving molecule on a metal is assumed not to return. The rate includes the wait for a molecule, so it can't exceed the collisions, and methods that all reach that limit may still differ on the barrier. Tunnelling, other conformers and a weakly bound molecule's free gliding are left out, so the spread isn't the whole error. These are single steps on an ideal face, and not rates of growth.", "celsius": [150, 250, 350], "pressures_Pa": {"precursor": 10, "inhibitor": 100, "co-reactant": 100}}, "surfaces": {"TaN(100)": {"is": "bare cubic TaN(100), distorted", "note": "Real cubic TaN has vacancies. This perfect, thin slab distorts, which lifts one top N in four and lowers the energy by about 0.17 eV for each top Ta. That pattern is this cell's, not a measured one, and an adsorbate can change it.", "work_function_eV": {"r²SCAN+rVV10": 3.34}}, "HfO₂": {"is": "amorphous HfO₂ with 6.7 OH per nm²", "note": "This is one patch of 1.2 nm² of one glass, whose sites differ from each other and from other patches'.", "slab's_band_edges_from_the_vacuum_eV": {"r²SCAN+rVV10": {"highest_filled": -5.69, "lowest_empty": -1.4}, "HSE06-D3(BJ)": {"highest_filled": -6.39, "lowest_empty": -1.07}}}}, "precursor_on_the_clean_surfaces": {"TaN(100)": {"cell": "1.54 nm², 96 atoms before the gas, 3×3 k-points and 510 eV", "doubts": ["Some of these results are doubtful; see the notes after them."], "whole_molecule": {"held_by": "1 bond between its Hf and the face's N and 3 bonds between its N and the face's Ta", "shortest_distances_Å": {"its Hf to the face's N": 2.03, "its N to the face's Ta": 2.22}, "its_most_stretched_bond": "Hf–N, by 14%", "bader_charge_of_the_bound_molecule_e": -0.27, "binding_energy_eV": {"r²SCAN+rVV10": -4.35, "rev-vdW-DF2": -3.4, "optB88-vdW": -3.75, "spread": "0.95 eV (22%)"}, "vibrations": "calculated", "desorption": {"log10_rate_constant_per_second": {"r²SCAN+rVV10": [-26.6, -16.9, -10.4], "rev-vdW-DF2": [-15.3, -7.8, -2.7], "optB88-vdW": [-19.4, -11.1, -5.5], "spread": [11.3, 9.1, 7.7]}}}, "fastest_reaction_by_r²SCAN+rVV10_at_250_C": {"equation": "Hf(NMe₂)₄ → C₈H₂₃HfN₄* + H*, by C–H scission, on the face's metal atoms", "doubts": ["Its top is the highest structure on the lowest way through all that DFT's search calculated, and may be no true saddle.", "Some of these results are doubtful; see the notes after them."], "sort": "scission of one of its C–H bonds on the face's metal atoms", "lengths_at_its_top_Å": {"C–H, parting": 1.41}, "bader_charge_of_the_gas's_atoms_at_its_end_e": -1.15, "reaction_energy_eV": {"r²SCAN+rVV10": -4.74, "rev-vdW-DF2": -3.88, "optB88-vdW": -4.1, "spread": "0.86 eV (18%)"}, "vibrations": "calculated", "notes_on_the_results": {"doubts": ["An approximate top stands in for its transition state, so its rate is rough. By r²SCAN+rVV10 at 250 °C its H could return within a second, so its rate holds only if that H is carried off.", "Its reaction energy is that of a lower form of the product, to which no way was calculated."]}}, "other_reactions": [{"equation": "Hf(NMe₂)₄ → Hf(NMe₂)₃* + NMe₂*", "r²SCAN+rVV10": {"reaction_energy_eV": -4.38}, "notes_on_the_results": {"doubts": ["At 250 °C its product mostly falls back."]}}, {"equation": "Hf(NMe₂)₄ → C₈H₂₃HfN₄* + H*, by C–H scission, with the H going to the face's N", "no_result": "DFT followed it, but its top, its product or its rate was unsound, so its values are left out. As calculated it wasn't clearly faster than those that are given, though it might be."}], "notes_on_the_results": {"doubts": ["The face has rearranged under the bound molecule, in that 2 of its Ta–N bonds parted. The binding includes that, and no barrier to it was searched for.", "The single point of the bound molecule has a force of 0.12 eV/Å, where the run that made its structure had 0.02. That run had no spin, and the single point has moments."]}}, "HfO₂": {"doubts": ["Some of these results are doubtful; see the notes after them."], "whole_molecule": {"held_by": "1 bond between its Hf and the face's O, 1 bond between its N and the face's Hf and 1 hydrogen bond between its N and the face's H", "shortest_distances_Å": {"its Hf to the face's O": 2.13, "its N to the face's Hf": 2.33, "its N to the face's H": 1.88}, "its_most_stretched_bond": "Hf–N, by 11%", "bader_charge_of_the_bound_molecule_e": 0.07, "binding_energy_eV": {"r²SCAN+rVV10": -2.19, "rev-vdW-DF2": -1.83, "optB88-vdW": -2.14, "HSE06-D3(BJ)": -2.18, "ωB97M-V": -2.24, "spread": "0.41 eV (19%)"}, "vibrations": "calculated", "desorption": {"log10_rate_constant_per_second": {"r²SCAN+rVV10": [-2.5, 2.2, 5.5], "rev-vdW-DF2": [1.7, 5.7, 8.3], "optB88-vdW": [-1.9, 2.7, 5.9], "HSE06-D3(BJ)": [-2.4, 2.3, 5.5], "ωB97M-V": [-3.2, 1.7, 5.0], "spread": [4.9, 4.0, 3.3]}}}, "fastest_reaction_by_r²SCAN+rVV10_at_250_C": {"equation": "O–H* + Hf(NMe₂)₄ → O–Hf(NMe₂)₃* + HNMe₂", "doubts": ["Some of these results are doubtful; see the notes after them."], "sort": "exchange of its NMe₂ with the face's O–H", "lengths_at_its_top_Å": {"O–H, parting": 1.1, "H–N, forming": 1.5, "Hf–O, forming": 2.56}, "desorption_barrier_of_the_by_product_eV": {"r²SCAN+rVV10": 1.08, "rev-vdW-DF2": 0.94, "optB88-vdW": 1.08, "HSE06-D3(BJ)": 0.92, "ωB97M-V": 1.17, "spread": "0.25 eV (23%)"}, "vibrations": "calculated and estimated", "notes_on_the_results": {"doubts": ["Another proposed path, which might be lower, came to nothing in DFT."]}}, "other_reactions": [{"equation": "Hf(NMe₂)₄ → HfC₈H₂₄N₄(H)*, with what it took from the face in brackets", "no_result": "DFT followed it, but its top, its product or its rate was unsound, so its values are left out. As calculated it wasn't clearly faster than those that are given, though it might be."}, {"equation": "Hf(NMe₂)₄ → Hf(NMe₂)₃* + NMe₂*", "no_result": "DFT followed it, but its top, its product or its rate was unsound, so its values are left out. As calculated it wasn't clearly faster than those that are given, though it might be."}], "notes_on_the_results": {"doubts": ["The face has rearranged under the bound molecule, in that 1 of its Hf–O bonds parted. The binding includes that, and no barrier to it was searched for."]}}}, "inhibitor_on_the_clean_surfaces": {"TaN(100)": {"cell": "1.54 nm², 96 atoms before the gas, 3×3 k-points and 540 eV", "doubts": ["Some of these results are doubtful; see the notes after them."], "whole_molecule": {"held_by": "1 bond between its Si and the face's N and 3 bonds between its O and the face's Ta", "shortest_distances_Å": {"its Si to the face's N": 1.74, "its O to the face's Ta": 2.19}, "its_most_stretched_bond": "Si–O, by 15%", "bader_charge_of_the_bound_molecule_e": 0.0, "binding_energy_eV": {"r²SCAN+rVV10": -3.26, "rev-vdW-DF2": -2.81, "optB88-vdW": -3.03, "spread": "0.45 eV (14%)"}, "vibrations": "calculated", "desorption": {"log10_prefactor_per_second_at_250_C": 21.8, "log10_rate_constant_per_second": {"r²SCAN+rVV10": [-16.0, -8.7, -3.8], "rev-vdW-DF2": [-10.6, -4.4, -0.2], "optB88-vdW": [-13.2, -6.5, -1.9], "spread": [5.4, 3.6]}}}, "fastest_reaction_by_r²SCAN+rVV10_at_250_C": {"equation": "Si(nPr)(OMe)₃ → C₆H₁₅O₃Si* + H*, by C–H scission, on the face's metal atoms", "sort": "scission of one of its C–H bonds on the face's metal atoms", "lengths_at_its_top_Å": {"C–H, parting": 1.49}, "bader_charge_of_the_gas's_atoms_at_its_end_e": -0.9, "reaction_energy_eV": {"r²SCAN+rVV10": -3.63, "rev-vdW-DF2": -2.99, "optB88-vdW": -3.19, "spread": "0.64 eV (18%)"}, "vibrations": "calculated", "log10_prefactor_per_second_at_250_C": 11.7}, "other_reactions": [{"equation": "Si(nPr)(OMe)₃ → C₆H₁₅O₃Si* + H*, by C–H scission, with the H going to the face's N", "r²SCAN+rVV10": {"reaction_energy_eV": -2.79}, "notes_on_the_results": {"doubts": ["At 250 °C its product mostly falls back."]}}], "notes_on_the_results": {"doubts": ["The single point of the bound molecule has a force of 0.13 eV/Å, where the run that made its structure had 0.03. That run had no spin, and the single point has moments."]}}, "HfO₂": {"whole_molecule": {"held_by": "1 bond between its O and the face's Hf and 1 hydrogen bond between its O and the face's H", "shortest_distances_Å": {"its O to the face's Hf": 2.37, "its O to the face's H": 1.99}, "bader_charge_of_the_bound_molecule_e": 0.01, "binding_energy_eV": {"r²SCAN+rVV10": -1.54, "rev-vdW-DF2": -1.2, "optB88-vdW": -1.58, "HSE06-D3(BJ)": -1.63, "ωB97M-V": -1.67, "spread": "0.47 eV (31%)"}, "vibrations": "calculated", "desorption": {"log10_prefactor_per_second_at_250_C": 20.7, "log10_rate_constant_per_second": {"r²SCAN+rVV10": [3.7, 7.0, 9.2], "rev-vdW-DF2": [7.8, 10.3, 12.0], "optB88-vdW": [3.3, 6.7, 8.9], "HSE06-D3(BJ)": [2.7, 6.2, 8.5], "ωB97M-V": [2.2, 5.7, 8.1], "spread": [5.6, 4.6, 3.9]}}}, "fastest_reaction_by_r²SCAN+rVV10_at_250_C": {"equation": "O–H* + Si(nPr)(OMe)₃ → O–Si(nPr)(OMe)₂* + MeOH", "sort": "exchange of its OMe with the face's O–H", "lengths_at_its_top_Å": {"O–H, parting": 1.24, "Si–O, parting": 1.88, "H–O, forming": 1.19, "Si–O, forming": 1.64}, "reaction_energy_with_the_by_product_in_the_gas_eV": {"r²SCAN+rVV10": -0.8, "rev-vdW-DF2": -0.69, "optB88-vdW": -0.84, "HSE06-D3(BJ)": -0.94, "ωB97M-V": -0.83, "spread": "0.25 eV (31%)"}, "the_same_with_the_product_settled_to_a_lower_form_which_the_rates_do_not_use_eV": {"r²SCAN+rVV10": -1.09, "rev-vdW-DF2": -0.87, "optB88-vdW": -1.13, "HSE06-D3(BJ)": -1.22, "ωB97M-V": -1.2, "spread": "0.35 eV (32%)"}, "desorption_barrier_of_the_by_product_eV": {"r²SCAN+rVV10": 1.14, "rev-vdW-DF2": 1.02, "optB88-vdW": 1.12, "HSE06-D3(BJ)": 1.05, "ωB97M-V": 1.12, "spread": "0.12 eV (11%)"}, "vibrations": "calculated", "log10_prefactor_per_second_at_250_C": 10.9}, "other_reactions": [{"equation": "Si(nPr)(OMe)₃ → Si(nPr)(OMe)₂* + OMe*, with further changes of bonds", "r²SCAN+rVV10": {"reaction_energy_eV": -1.93}, "notes_on_the_results": {"doubts": ["At 250 °C its product mostly falls back.", "Bonds other than its own changed too, and the energies include that.", "A path with a saddle 0.19 eV lower was passed over, for its poorer product or its other stages."]}}]}}, "inhibitor_layers": {"TaN(100)": {"form": "a layer of SiC₆H₁₅O₃ from Si(nPr)(OMe)₃, held by Si–N, O–Ta and C–Ta bonds (Si(nPr)(OMe)₃ → SiC₆H₁₅O₃* + ½ H₂)", "doubts": ["Some of these results are doubtful; see the notes after them."], "molecules_in_the_cell": 2, "molecules_per_nm2": 1.3, "height_Å": 4.1, "bonds_to_the_face": {"Si–N": {"for_each_molecule": 1.0, "mean_Å": 1.78}, "C–Ta": {"for_each_molecule": 1.0, "mean_Å": 2.36}, "O–Ta": {"for_each_molecule": 3.0, "mean_Å": 2.18}}, "share_of_the_face_hidden_from_above": 0.72, "widest_opening_from_above_Å": 3.8, "widest_opening_with_one_missing_Å": 7.3, "energy_of_adding_the_first_eV": {"r²SCAN+rVV10": -3.09, "rev-vdW-DF2": -2.54, "optB88-vdW": -2.7, "spread": "0.55 eV (18%)"}, "notes_on_the_results": {"doubts": ["The program warned of the clean slab (uncompensated moments).", "The single point of the cell with 2 molecules lies 0.07 eV below its relaxation's last energy, so the two are in unlike electronic states."]}}, "HfO₂": {"form": "a layer of SiC₅H₁₃O₂ from Si(nPr)(OMe)₃, held by Si–O bonds, in place of some of the face's H (Si(nPr)(OMe)₃ + H* → SiC₅H₁₃O₂* + CH₄O)", "molecules_in_the_cell": 3, "molecules_per_nm2": 2.5, "height_Å": 4.5, "bonds_to_the_face": {"Si–O": {"for_each_molecule": 1.0, "mean_Å": 1.61}, "O–Hf": {"for_each_molecule": 0.7, "mean_Å": 2.52}}, "hydrogen_bonds": {"the face's O–H to its O": {"for_each_molecule": 0.7, "mean_Å": 1.82}}, "share_of_the_face_hidden_from_above": 0.96, "widest_opening_from_above_Å": 1.4, "widest_opening_with_one_missing_Å": 4.1, "face's_protons_left_in_the_cell": {"O–H": 5}, "energy_of_adding_the_first_eV": {"r²SCAN+rVV10": -1.0, "rev-vdW-DF2": -0.85, "optB88-vdW": -1.1, "HSE06-D3(BJ)": -1.19, "ωB97M-V": -1.07, "spread": "0.34 eV (34%)"}, "loss_by_heat": {"equation": "C₅H₁₃O₃Si* + H* → C₅H₁₄O₃Si", "doubts": ["Some of these results are doubtful; see the notes after them."], "note": "In r²SCAN+rVV10 its top is crossed far faster than this, and the rate is set by the escape of what leaves.", "reaction_energy_with_the_by_product_adsorbed_eV": {"r²SCAN+rVV10": 1.12, "rev-vdW-DF2": 0.99, "optB88-vdW": 1.06, "HSE06-D3(BJ)": 1.07, "ωB97M-V": 1.21, "spread": "0.22 eV (20%)"}, "reaction_energy_with_the_by_product_in_the_gas_eV": {"r²SCAN+rVV10": 2.25, "rev-vdW-DF2": 1.91, "optB88-vdW": 2.3, "HSE06-D3(BJ)": 2.2, "ωB97M-V": 2.36, "spread": "0.45 eV (20%)"}, "vibrations": "calculated", "log10_rate_per_molecule_per_second": {"r²SCAN+rVV10": [-3.9, 1.1, 4.4], "rev-vdW-DF2": [0.2, 6.5], "optB88-vdW": [-4.5, 0.5, 3.9], "HSE06-D3(BJ)": [-3.2, 1.6, 4.8], "ωB97M-V": [-5.2, 0.0, 3.4]}, "notes_on_the_results": {"doubts": ["A stretch of its way has no located saddle, and a higher one may lie there.", "The layer is crowded, in that its weakest molecule gains 0.5 eV less than a lone one in r²SCAN+rVV10. Any one molecule's loss can relieve that, so a fast loss may only thin the layer."]}}, "loss_by_H₂O": {"equation": "C₅H₁₃O₃Si* + H₂O → C₅H₁₄O₃Si + OH*", "doubts": ["Some of these results are doubtful; see the notes after them."], "reaction_energy_with_the_by_product_in_the_gas_eV": {"r²SCAN+rVV10": 0.92, "rev-vdW-DF2": 0.76, "optB88-vdW": 1.06, "HSE06-D3(BJ)": 0.99, "ωB97M-V": 1.02, "spread": "0.30 eV (33%)"}, "vibrations": "calculated", "log10_rate_per_molecule_per_second": {"r²SCAN+rVV10": [-0.5, -0.1, 0.2], "rev-vdW-DF2": [-1.5, -0.9, -0.6], "optB88-vdW": [-1.6, -0.5, -0.2], "HSE06-D3(BJ)": [-1.9, -1.3, -0.9], "ωB97M-V": [-1.8, -1.2, -0.7], "spread": [1.4, 1.2, 1.1]}, "notes_on_the_results": {"doubts": ["The layer is crowded, in that its weakest molecule gains 0.5 eV less than a lone one in r²SCAN+rVV10. Any one molecule's loss can relieve that, so a fast loss may only thin the layer."]}}}}, "precursor_on_a_full_layer": {"TaN(100)": {"cell": "1.54 nm², with 146 atoms in the slab and its layer, 3×3 k-points and a cutoff of 540 eV", "not_searched": ["The clean face's reaction Hf(NMe₂)₄ → C₈H₂₃HfN₄* + H*, by C–H scission, with the H going to the face's N wasn't searched here."], "whole_molecule": {"held_by": "no bond or hydrogen bond, going by distances", "shortest_distances_Å": {"its H to the face's Ta": 2.43}, "height_of_its_Hf_above_the_undisturbed_layer's_highest_heavy_atom_Å": 1.3, "bader_charge_of_the_bound_molecule_e": -0.01, "binding_energy_eV": {"r²SCAN+rVV10": -0.89, "rev-vdW-DF2": -0.64, "optB88-vdW": -1.01, "spread": "0.37 eV (42%)"}, "vibrations": "estimated", "desorption": {"log10_prefactor_per_second_at_250_C": 19.1, "log10_rate_constant_per_second": {"r²SCAN+rVV10": [9.9, 11.6, 12.8], "rev-vdW-DF2": [12.8, "at once", "at once"], "optB88-vdW": [8.4, 10.5, 11.9], "spread": [4.4, null, null]}}}, "fastest_reaction_by_r²SCAN+rVV10_at_250_C": {"equation": "Hf(NMe₂)₄ → C₈H₂₃HfN₄* + H*, by C–H scission, on the face's metal atoms", "doubts": ["Some of these results are doubtful; see the notes after them."], "sort": "scission of one of its C–H bonds on the face's metal atoms", "lengths_at_its_top_Å": {"C–H, parting": 1.53}, "reaction_energy_eV": {"r²SCAN+rVV10": -0.68, "rev-vdW-DF2": -0.22, "optB88-vdW": -0.69, "spread": "0.47 eV (69%)"}, "vibrations": "estimated", "log10_prefactor_per_second_at_250_C": 11.4, "notes_on_the_results": {"doubts": ["By r²SCAN+rVV10 at 250 °C its H could return within a second, so its rate holds only if that H is carried off.", "The single point of the reaction's top lies 0.06 eV below the run that made its structure, so the two are probably in different electronic states."]}}}, "HfO₂": {"note": "These take the layer as given, though r²SCAN+rVV10 doesn't show it to stay at 250 or 350 °C.", "not_searched": ["The clean face's reaction Hf(NMe₂)₄ → Hf(NMe₂)₃* + NMe₂* wasn't searched here."], "whole_molecule": {"held_by": "no bond or hydrogen bond, going by distances", "shortest_distances_Å": {"its Hf to an inhibitor's H": 3.48}, "height_of_its_Hf_above_the_undisturbed_layer's_highest_heavy_atom_Å": 2.2, "bader_charge_of_the_bound_molecule_e": 0.01, "binding_energy_eV": {"r²SCAN+rVV10": -0.69, "rev-vdW-DF2": -0.58, "optB88-vdW": -0.91, "HSE06-D3(BJ)": -0.7, "ωB97M-V": -0.78, "spread": "0.33 eV (48%)"}, "vibrations": "estimated", "desorption": {"log10_rate_constant_per_second": {"r²SCAN+rVV10": [12.2, "at once", "at once"], "rev-vdW-DF2": ["at once", "at once", "at once"], "optB88-vdW": [9.5, 11.4, 12.6], "HSE06-D3(BJ)": [12.1, "at once", "at once"], "ωB97M-V": [11.1, 12.6, "at once"]}}}, "fastest_reaction_by_r²SCAN+rVV10_at_250_C": {"equation": "Hf(NMe₂)₄ → HfC₈H₂₄N₄(H)*, with what it took from the face in brackets", "doubts": ["Some of these results are doubtful; see the notes after them."], "sort": "a reaction in which the face's O–H bond parts", "lengths_at_its_top_Å": {"O–H, parting": 1.23, "N–H, forming": 1.33}, "reaction_energy_eV": {"r²SCAN+rVV10": -0.09, "rev-vdW-DF2": 0.19, "optB88-vdW": -0.28, "HSE06-D3(BJ)": 0.15, "ωB97M-V": -0.33, "spread": "0.52 eV"}, "vibrations": "estimated", "log10_prefactor_per_second_at_250_C": 8.8, "notes_on_the_results": {"doubts": ["By r²SCAN+rVV10 at 250 °C its product mostly falls back, so its rate rests on the assumed further step, and would be higher if that is quicker.", "Its saddle wasn't followed down to the reactants and the products.", "Other bonds changed too, or an inhibitor was pushed up, and the energies include that."]}}, "other_reactions": [{"equation": "O–H* + Hf(NMe₂)₄ → O–Hf(NMe₂)₃* + HNMe₂", "doubts": ["Some of these results are doubtful; see the notes after them."], "r²SCAN+rVV10": {"reaction_energy_with_the_by_product_in_the_gas_eV": 0.44}, "notes_on_the_results": {"doubts": ["Its saddle wasn't followed down to the reactants and the products.", "Other bonds changed too, or an inhibitor was pushed up, and the energies include that."]}}]}}, "precursor_on_a_layer_with_one_molecule_missing": {"TaN(100)": {"cell": "1.54 nm², with 121 atoms in the slab and its layer, 3×3 k-points and a cutoff of 540 eV", "not_searched": ["No further reaction was searched, since in the learned potential the precursor reacts freely with the face itself."], "whole_molecule": {"held_by": "bonding of its Hf to the face's N and bonding of its N to the face's Ta", "shortest_distances_Å": {"its N to the face's Ta": 2.28, "its Hf to the face's N": 2.21}, "height_of_its_Hf_above_the_undisturbed_layer's_highest_heavy_atom_Å": -0.7, "bader_charge_of_the_bound_molecule_e": -0.21, "binding_energy_eV": {"r²SCAN+rVV10": -3.11, "rev-vdW-DF2": -2.51, "optB88-vdW": -2.71, "spread": "0.60 eV (19%)"}, "vibrations": "estimated", "desorption": {"log10_prefactor_per_second_at_250_C": 25.6, "log10_rate_constant_per_second": {"r²SCAN+rVV10": [-10.0, -3.1, 1.5], "rev-vdW-DF2": [-2.8, 2.6, 6.3], "optB88-vdW": [-5.3, 0.6, 4.6], "spread": [7.2, 5.7, 4.8]}}}, "fastest_reaction_by_r²SCAN+rVV10_at_250_C": {"equation": "Hf(NMe₂)₄ → C₈H₂₃HfN₄* + H*, by C–H scission, on the face's metal atoms", "doubts": ["Some of these results are doubtful; see the notes after them."], "sort": "scission of one of its C–H bonds on the face's metal atoms", "lengths_at_its_top_Å": {"C–H, parting": 1.42}, "reaction_energy_eV": {"r²SCAN+rVV10": -3.69, "rev-vdW-DF2": -3.01, "optB88-vdW": -3.26, "spread": "0.68 eV (18%)"}, "vibrations": "estimated", "log10_prefactor_per_second_at_250_C": 13.2, "notes_on_the_results": {"doubts": ["Its saddle wasn't followed down to the reactants and the products."]}}}}, "comparison": {"about": "These are calculated steps on ideal slabs, and no forecast of whether or where a film grows, even where the methods agree. A rule that we built on such steps called 22 of 50 published cases of selective deposition rightly (44%), where always saying “no selectivity” gets 25. What follows comes from the same states as the rates above. The precursor's uptake is how often an empty site gains it for at least a second. Where the bound molecule stays that long, every collision is assumed to count, less any that a calculated saddle before that state turns back. Otherwise it's the collisions times the chance of its likeliest reaction that leaves its central atom there. It has a range where a product can fall back or carry that atom off, or where the whole molecule, if it ignored its neighbours, would fill most sites but leaves within a second, as the further step that uses that state up takes a second or no time. Where r²SCAN+rVV10 has a by-product leave within that second, its calculated exit is the further step, and gives no range. By our own criterion the inhibitor stays where a lone molecule takes the layer's form within 100 s at 100 Pa, and then can't return to the gas within a second. A form that loses an H to a metal, or an acidic one to a bare metallic nitride's N or a metal's adsorbed O (whose hop to the metal is assumed), stays instead unless it's over 0.2 eV uphill in free energy, with that H adsorbed or gone as H₂ at 0.1 Pa, and always where we lack the H's energy. The layer is then taken to be complete, unless heat removes one of its molecules, or takes one over the top of a scission on a metal (other than a β hydrogen's), within a second, which may only thin it, and the precursor then has no rate. Nor has it where a form that wouldn't last crosses such a top, or loses one of two fragments other than H, sooner than it returns to the gas. Otherwise, where no form stays the surface is taken to be clean, though a few molecules may still break there, and where only another form does, whose layer wasn't calculated, the precursor has no rate. A layer is full by our own cut-off on what a further molecule gains, and a missing molecule's site is as it was before the inhibitor came. Further bonds, cross-links and reactions of a molecule's leftover ligands are left out, and only a few sorts of loss were searched. A form that has given off a by-product is assumed not to return, though on a hydroxylated oxide it might, by taking a neighbouring OH's proton.", "the_inhibitor's_fate": {"TaN(100)": {"note": "These leave out its decomposition, which has no calculated rate.", "r²SCAN+rVV10": ["stays unless it decomposes", "stays unless it decomposes", "stays unless it decomposes"], "rev-vdW-DF2": ["stays unless it decomposes", "stays unless it decomposes", "stays unless it decomposes"], "optB88-vdW": ["stays in another form", "stays unless it decomposes", "stays unless it decomposes"]}, "HfO₂": {"r²SCAN+rVV10": ["stays", "thins or decomposes", "thins or decomposes"], "rev-vdW-DF2": ["thins or decomposes", "thins or decomposes", "thins or decomposes"], "optB88-vdW": ["stays", "thins or decomposes", "thins or decomposes"], "HSE06-D3(BJ)": ["stays", "thins or decomposes", "thins or decomposes"], "ωB97M-V": ["stays", "stays", "thins or decomposes"]}}, "log10_of_the_precursor's_uptake_on_TaN(100)_over_that_on_HfO₂": {"without the inhibitor": {"r²SCAN+rVV10": [0.0, 0.0, 0.0], "rev-vdW-DF2": [0.0, 0.0, 0.2], "optB88-vdW": [0.0, 0.0, 0.0], "spread": [0.0, 0.0, 0.2]}}, "at_250_C": {"the inhibitor": "By r²SCAN+rVV10, on TaN(100) the inhibitor stays unless it decomposes, and on HfO₂ it thins or decomposes. On TaN(100) each of its molecules keeps a reactive group on its Si, whose further reactions are left out. On TaN(100) no rate is given for the layer's loss by heat or H₂O. On HfO₂ heat removes a better-held molecule of the layer in very roughly 10^-1 s (C₅H₁₃O₃Si* + H* → C₅H₁₄O₃Si, +2.2 eV), which may only thin it, as it's crowded. What that leaves can differ from the calculated gap. On HfO₂ H₂O removes a better-held molecule of the layer in about 10^0 s (C₅H₁₃O₃Si* + H₂O → C₅H₁₄O₃Si + OH*, +0.9 eV), which may only thin it, as it's crowded. What that leaves can differ from the calculated gap. By ωB97M-V, on HfO₂ it stays.", "without the inhibitor": "By r²SCAN+rVV10, on TaN(100) the precursor binds by 4.3 eV and stays, and is assumed to be taken up at every collision, which is an upper limit, as any barrier on its way in is left out. On TaN(100) the face has to rearrange to reach its bound state. On HfO₂ the precursor is taken up by reacting (O–H* + Hf(NMe₂)₄ → O–Hf(NMe₂)₃* + HNMe₂), at about 10^4 s⁻¹. Its calculated uptake is within tenfold on the two by all 3 methods. It's over 1 s⁻¹ on both by all 3 methods."}}}